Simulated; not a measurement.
{"formula": "LiCu3TiS4", "space_group": "P-43m", "property": "the gap and the moments in a hybrid functional", "method": {"name": "a hybrid functional, starting from the crystal as relaxed in r²SCAN", "program": "dft", "settings": {"hybrid": "r2SCAN0"}, "run_in": "r²SCAN0", "as_run": ["The DFT code calculated the crystal as relaxed in r²SCAN, with no atom moved, in r²SCAN0, which has 25% exact exchange at every range, with the rest of exchange and correlation from r²SCAN."], "in_general": "Bands and any moments are made self-consistent in the hybrid from the ground state's magnetic order, with atoms held and without spin–orbit coupling. The less a crystal screens, the more exact exchange it needs. In our tests against 125 nonmagnetic solids' measured gaps, HSE06 was mostly nearer where PBE0 gave under 5 eV, which averaged 0.5 too wide. PBE0 was nearer above. Beyond 6.5 eV both fell short. The DFT code gives the levels and the moments, and our own scripts find the band edges among them."}, "notes": ["The DFT code calculated the crystal as relaxed in r²SCAN, with no atom moved, in r²SCAN0, which has 25% exact exchange at every range, with the rest of exchange and correlation from r²SCAN."], "values": {"band_gap_by_r²SCAN0_in_eV": 3.44}, "structure": {"cell": {"a": 5.475}, "sites": [["Li", "1a", 0, 0, 0], ["Cu", "3c", 0, 0.5, 0.5], ["Ti", "1b", 0.5, 0.5, 0.5], ["S", "4e", 0.2603, 0.2603, 0.2603]], "relaxed_in": "r²SCAN", "starting_structure": "a calculated one, made by putting other elements into a structure from the Materials Project or the Crystallography Open Database and relaxing it with the learned potential PET-OMat"}, "notes_on_the_results": {"notes": ["Band gap (r²SCAN0): 3.44 eV, indirect, from R to X. The least direct gap is 3.90 eV, at a point near k = (0.5, 0.5, 0.29). r²SCAN's own gap is 1.72 eV, and its least direct gap is 2.12 eV. Here k is in the reciprocal axes of the conventional cell."]}, "run_times": {"this_calculation": ["r²SCAN0 single point with band energies (9 atoms, 54 k-points, bands at 5 k-points): 15 s on 16 vCPUs (AMD EPYC)."]}}